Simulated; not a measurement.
{"formula": "ThNi2Si2", "space_group": "I4/mmm", "property": "surface energy and work function", "of": {"face": "(0 0 1)", "termination": "half a plane of Th, with Si at 1.25 Å beneath it as cut"}, "method": {"name": "r²SCAN on a slab", "program": "dft", "known_error": "In our r²SCAN tests, work functions were 0.2 eV too low on average and up to 0.7 (37 faces of 16 crystals), and five elements' mean surface energies within 21% of measurement; compounds' are untested."}, "notes": ["The slab has no spin, so any moment that Ni would take up at the face is left out.", "The surface stress is rough: in our test on one face of a metal, it went from 0.8 to 1.9 N/m with the mesh and the thickness.", "The cut leaves half of one plane on each side, and a face that ends in a whole plane can have very different values.", "The cut breaks 24.1 Th–Ni (3.13 Å), 24.1 Th–Si (3.14 Å) and 6.0 Si–Si (2.49 Å) bonds per nm², for the two new faces together.", "The slab is bare and stoichiometric. A learned potential (PET-OMat) chose its cut and starting positions, from which r²SCAN relaxed it. A reconstruction may have been missed, and no other thickness was tried.", "The values leave out spin–orbit coupling.", "The remaining notes are on the crystal's structure and ground state.", "A real form can lie above another if it is made at high pressure or temperature. DFT can also misrank two forms, as r²SCAN puts rutile above anatase, and hcp Co above bcc."], "caution": "The crystal's structure or ground state is in some doubt; see the notes after the results.", "structure": {"cell": {"a": 4.074, "c": 9.499}, "sites": [["Th", "2a", 0, 0, 0], ["Ni", "4d", 0, 0.5, 0.25], ["Si", "4e", 0, 0, 0.369]], "relaxed_in": "r²SCAN", "starting_structure": "a measured one from the Crystallography Open Database", "slab": {"atoms": 30, "thickness_A": 14.2, "surface_cell": {"a": 4.07, "b": 8.15, "gamma": 90.0}}}, "values": {"surface_energy_J_per_m2": 1.99, "work_function_eV": 2.58, "tensile_surface_stress_averaged_over_directions_N_per_m": 1.5, "outer_atoms_move_out_from_slab_middle_A": {"Th": -0.35}}, "ground_state": {"method": "r²SCAN", "program": "dft", "energy_above_hull_meV_per_atom": 14, "magnetic_order": "none"}, "notes_on_the_results": {"notes": ["Another cut of this face gives 1.91 J/m², as the mean of its two sides.", "The remaining notes are on the crystal's structure and ground state.", "The crystal lies 14 meV per atom above another structure of this formula, one built by analogy with a form of ThPt₂Si₂, in space group P4/nmm."]}, "run_times": {"this_property": ["The learned potential PET-OMat, first guess at the structure, which DFT may not use (5 atoms): 11 s on 4 vCPUs (AMD EPYC).", "The learned potential PET-OMat, screening and relaxations of candidate slabs, 3 runs (at most 112 atoms): from 30 s (1 face) to 81 s (12 faces) on 16 vCPUs, summing to 2.8 min.", "r²SCAN relaxation in a fixed cell (30 atoms, 45 k-points, cell with vacuum, 6 steps): 94 s on 4 vCPUs (AMD EPYC 9R45).", "r²SCAN single point, 3 runs: from 20 s (5 atoms, 14×14×14 k-mesh) to 1.8 min (30 atoms, 98 k-points, cell with vacuum) on 4 vCPUs, summing to 2.9 min.", "r²SCAN relaxation in a fixed cell, 4 runs (cell with vacuum): from 15 s (15 atoms, 81 k-points, 5 steps) to 63 s (40 atoms, 36 k-points, 5 steps) on 16 vCPUs (AMD EPYC), summing to 2.4 min.", "r²SCAN single point, 2 runs: 44 s (15 atoms, 196 k-points, cell with vacuum) and 47 s (5 atoms, 3,528 k-points) on 4 vCPUs (AMD EPYC).", "r²SCAN single point, 5 runs: from 19 s (10 atoms, 1,372 k-points) to 63 s (40 atoms, 84 k-points, cell with vacuum) on 16 vCPUs (AMD EPYC), summing to 2.9 min.", "Together these used 2.6 vCPU-hours.", "These runs were for 5 cuts of its faces together."]}}